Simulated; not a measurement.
{"formula": "Ca3AuSn2", "space_group": "P4/mmm", "property": "plasma frequency and Fermi velocity", "method": {"name": "r²SCAN", "program": "The DFT code and BoltzTraP2 26.3.1", "known_error": "In our tests on 28 metals, its plasma frequencies missed the measured ones by 13% in the median and were mostly too high, most of all in the magnets Fe and FeSn, at 1.7 and 2.6 times the measured."}, "notes": ["BoltzTraP2 interpolated the bands from 840 irreducible k-points. The sums over the Fermi surface are at 300 K, without spin–orbit coupling. The plasma frequency is Drude's, unscreened. All electrons are taken to have one mean free path λ, which isn't calculated. Correlations that make electrons heavier are left out."], "values": {"plasma_frequency_eV": 5.45, "rms_fermi_velocity_1e5_m_per_s": 8.16, "resistivity_times_mean_free_path_1e-16_ohm_m2": 15.2, "lowest_plasma_frequency_eV": 3.06, "highest_plasma_frequency_eV": 6.32, "resistivity_times_mean_free_path_along_best_axis_1e-16_ohm_m2": 11.8, "resistivity_times_mean_free_path_along_worst_axis_1e-16_ohm_m2": 36.1}, "structure": {"cell": {"a": 3.567, "c": 12.473}, "sites": [["Ca", "1a", 0, 0, 0], ["Ca", "2g", 0, 0, 0.3535], ["Au", "1d", 0.5, 0.5, 0.5], ["Sn", "2h", 0.5, 0.5, 0.1781]], "relaxed_in": "r²SCAN", "starting_structure": "a calculated one from the Alexandria database"}, "ground_state": {"method": "r²SCAN", "program": "dft", "energy_above_hull_meV_per_atom": 47, "magnetic_order": "none"}, "notes_on_the_results": {"notes": ["The plasma frequency is 6.32 eV in the ab plane and 3.06 along c, with a root mean square of 5.45. On their own k-mesh, these sums have 0.45 states per eV and atom at the Fermi level.", "The resistivity times λ is 11.8 × 10⁻¹⁶ Ω m² in the ab plane and 36.1 along c, with a harmonic mean of 15.2."]}, "run_times": {"this_property": ["r²SCAN single point with band energies, 2 runs (6 atoms, 288 k-points): 19 s (bands at 60 k-points) and 24 s (bands at 140 k-points) on 4 vCPUs (AMD EPYC).", "r²SCAN single point with band energies, 5 runs (6 atoms, 288 k-points): from 10 s to 14 s (both of those: bands at 320 k-points) on 16 vCPUs (AMD EPYC), summing to 62 s.", "BoltzTraP2, band interpolation and Boltzmann transport, 4 runs (6 atoms, 6 bands): from 14 s (60 irreducible k-points) to 18 s (840 irreducible k-points) on 4 vCPUs (AMD EPYC), summing to 61 s.", "Together these used 23 vCPU-minutes."]}}